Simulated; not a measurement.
{"formula": "CsHgF5", "space_group": "Imma", "property": "plasma frequency and Fermi velocity", "method": {"name": "r²SCAN", "program": "The DFT code and BoltzTraP2 26.3.1", "known_error": "In our tests on 28 metals, its plasma frequencies missed the measured ones by 13% in the median and were mostly too high, most of all in the magnets Fe and FeSn, at 1.7 and 2.6 times the measured."}, "notes": ["BoltzTraP2 interpolated the bands from 308 irreducible k-points. The sums over the Fermi surface are at 300 K, without spin–orbit coupling. The plasma frequency is Drude's, unscreened. All electrons are taken to have one mean free path λ, which isn't calculated. Correlations that make electrons heavier are left out.", "These are the figures of the magnetic order that is given, and can change much with that order.", "The remaining notes are on the crystal's structure and ground state.", "Without a U, r²SCAN can turn an insulating oxide or halide with moments into a metal.", "r²SCAN can give a metal moments that are too large, or that the real one lacks, and can choose the wrong order."], "caution": "The crystal's structure or ground state is in some doubt; see the notes after the results.", "structure": {"cell": {"a": 7.975, "b": 9.08, "c": 8.011}, "sites": [["Cs", "4e", 0, 0.25, 0.4535], ["Hg", "4a", 0, 0, 0], ["F", "4e", 0, 0.25, 0.0834], ["F", "8f", 0.2441, 0, 0], ["F", "8h", 0, 0.0481, 0.7636]], "relaxed_in": "r²SCAN", "starting_structure": "a calculated one from the Alexandria database"}, "values": {"plasma_frequency_eV": 0.93, "rms_fermi_velocity_1e5_m_per_s": 1.23, "resistivity_times_mean_free_path_1e-16_ohm_m2": 79.7, "lowest_plasma_frequency_eV": 0.61, "highest_plasma_frequency_eV": 1.34, "resistivity_times_mean_free_path_along_best_axis_1e-16_ohm_m2": 44.2, "resistivity_times_mean_free_path_along_worst_axis_1e-16_ohm_m2": 138, "spin_polarisation_of_current_percent": -44}, "ground_state": {"method": "r²SCAN", "program": "dft", "energy_above_hull_meV_per_atom": 8, "magnetic_order": "ferromagnetic", "kind_of_order_is_decided_in_this_method": false}, "notes_on_the_results": {"notes": ["The plasma frequency is 1.34 eV along b, 0.64 along a and 0.61 along c, with a root mean square of 0.93.", "The resistivity times λ is 44.2 × 10⁻¹⁶ Ω m² along b, 129 along a and 138 along c, with a harmonic mean of 79.7.", "The mean plasma frequency is 0.49 eV for the majority spin and 0.78 eV for the minority spin, which add in squares. In these sums the two spins have 0.21 and 0.24 states per eV and atom, with root-mean-square velocities of 0.96 and 1.42 × 10⁵ m/s. With one relaxation time, the current's spin polarisation is 44%, in favour of the minority spin.", "The remaining notes are on the crystal's structure and ground state.", "The magnetic order is undecided, since the lowest states are too close to rank with confidence."]}, "run_times": {"this_property": ["r²SCAN single point with band energies, 5 runs (14 atoms, 288 k-points, spin-polarised): from 48 s (bands at 125 k-points) to 85 s (bands at 320 k-points) on 16 vCPUs (Intel Xeon), summing to 5.3 min.", "BoltzTraP2, band interpolation and Boltzmann transport, 3 runs (14 atoms, 6 bands): from 3 s (51 irreducible k-points) to 4 s (308 irreducible k-points) on 4 vCPUs (Intel Xeon), summing to 10 s.", "Together these used 86 vCPU-minutes."]}}